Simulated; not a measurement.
{"formula": "SnS2", "space_group": "R-3m", "property": "dielectric response", "method": {"name": "r²SCAN perturbation theory for the field, and r²SCAN+rVV10 finite displacements for the vibrations, at 0 K", "program": "dft", "known_error": "In our tests against measurements, in r²SCAN, electronic permittivities of main-group and closed-shell compounds were typically 4% too high (65 crystals), and static ones under 20 were 4% off (85, mostly measured at room temperature)."}, "notes": ["In our tests on crystals that have gaps under 1.5 eV and no Pb or Bi, the electronic permittivity was up to 40% off.", "The indices and the reflectance, at normal incidence, hold well below the gap and above the vibrations, and the polarisability is by Clausius and Mossotti's relation. A single permittivity is a mean over directions, and the single index and the reflectance follow from the mean electronic permittivity. The principal indices are listed lowest first, and the birefringence is their spread.", "Tensors have x along a and y in the plane of a and b, and a Born tensor is that of the atom at its site's listed position, with a row for each direction of the field.", "The listed frequencies are harmonic, at Γ and transverse, with each degenerate set given once. Stability away from Γ wasn't calculated.", "The values leave out spin–orbit coupling.", "The remaining notes are on the crystal's structure and ground state.", "A crystal with this formula and space group has been made, but this one began from another, predicted structure, and needn't have the same arrangement of atoms.", "The gap in r²SCAN+rVV10 is typically 20 to 30% too narrow, by our tests."], "structure": {"cell": {"a": 3.661, "c": 18.062}, "sites": [["Sn", "3a", 0, 0, 0], ["S", "6c", 0, 0, 0.2524]], "relaxed_in": "r²SCAN+rVV10", "starting_structure": "a calculated one from the Open Quantum Materials Database"}, "values": {"static_permittivity": 12.6, "electronic_permittivity": 6.39, "ionic_permittivity": 6.22, "refractive_index": 2.53, "principal_refractive_indices": [2.156, 2.694, 2.694], "birefringence": 0.538, "reflectance_below_the_gap": 0.187, "electronic_polarisability_Å3_per_formula_unit": 10.7, "static_permittivity_tensor": [[16.4, 0, 0], [0, 16.4, 0], [0, 0, 5.05]], "electronic_permittivity_tensor": [[7.26, 0, 0], [0, 7.26, 0], [0, 0, 4.65]], "born_charges_e": [{"site": "Sn", "mean": 3.8, "tensor": [[4.86, 0, 0], [0, 4.86, 0], [0, 0, 1.67]]}, {"site": "S", "mean": -1.9, "tensor": [[-2.43, 0, 0], [0, -2.43, 0], [0, 0, -0.84]]}], "infrared_active_frequencies_cm-1": [209, 345], "permittivity_that_each_adds": [6.08, 0.13], "other_optical_frequencies_cm-1": [201, 319], "highest_polar_longitudinal_frequency_cm-1": 360}, "measured": ["Measured on SnS2 (P-3m1): electronic permittivity 7.6 (in the basal plane).", "Measured on SnS2 (P-3m1): highest zone-centre phonon 339 cm⁻¹ (single crystal, room-temperature far-infrared reflectivity).", "Measured on SnS2 (P-3m1): refractive index 2.85 (in the basal plane).", "Measured on SnS2 (P-3m1): refractive index 2.16 (along c).", "Measured on SnS2 (CdI2 type, P-3m1): size of the birefringence 0.69 (single crystal, at 690 nm).", "Measured on SnS2 (P-3m1): static permittivity 17.8 (in the basal plane, infrared reflectivity).", "Measured on SnS2 (P-3m1): static permittivity 6.2 (along c, infrared reflectivity)."], "ground_state": {"method": "r²SCAN+rVV10", "program": "dft", "energy_above_hull_meV_per_atom": 0, "magnetic_order": "none"}, "notes_on_the_results": {"notes": ["Of the 6.22 that the ions add to the mean permittivity, 6.08 comes from the vibration at 209 cm⁻¹ (kinetic energy 65% S and 35% Sn). The polar vibrations' mean frequency, weighted by what each adds and taken over inverse squares, is 211 cm⁻¹.", "The lowest optical vibration's kinetic energy is 100% S, and the highest one's 65% S and 35% Sn.", "The structure's symmetry forbids piezoelectricity."]}, "run_times": {"this_property": ["r²SCAN+rVV10 finite-difference Γ-point phonons with their ground state (3 atoms, 242 k-points): 18 s on 4 vCPUs (Intel Xeon).", "r²SCAN DFPT permittivity and Born charges with their ground state (3 atoms, 242 k-points, 512-point k-mesh for the density and further k-points of its own for the field's response): 25 s on 4 vCPUs (Intel Xeon).", "Together these used 2.9 vCPU-minutes."]}}